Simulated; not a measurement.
{"formula": "HgCdO2", "space_group": "R-3m", "property": "band gap", "method": {"name": "HSE06, without phonons or spin–orbit coupling, but for the values that name the coupling", "program": "dft", "known_error": "In our tests on 31 oxides and halides of Zn, Cd, Ga, In, Ge, Sn or Sb, HSE06's gap was nearly always narrower than the measured one, by 0.55 eV on average."}, "notes": ["The change that spin–orbit coupling makes to the gap is from HSE06 made self-consistent with it.", "Coordinates of k are in the reciprocal axes of the conventional cell."], "values": {"band_gap_eV": 1.92, "gap_type": "indirect, but nearly direct", "valence_top_at": "zone-boundary point k = (0, 0.5, 1)", "conduction_bottom_at": "Γ", "least_direct_gap_eV": 1.93, "least_direct_gap_at": "Γ", "band_gap_with_spin_orbit_eV": 1.96, "gap_type_with_spin_orbit": "direct, or nearly so", "least_direct_gap_with_spin_orbit_eV": 1.96}, "structure": {"cell": {"a": 3.49, "c": 18.682}, "sites": [["Hg", "3a", 0, 0, 0], ["Cd", "3b", 0, 0, 0.5], ["O", "6c", 0, 0, 0.1057]], "relaxed_in": "r²SCAN", "starting_structure": "a calculated one from the Materials Project"}, "ground_state": {"method": "r²SCAN", "program": "dft", "energy_above_hull_meV_per_atom": 0, "band_gap_eV": 0.91, "band_gap_with_spin_orbit_eV": 0.95, "magnetic_order": "none"}, "run_times": {"this_property": ["HSE06 single point (4 atoms, 256 k-points): 8 s on 16 vCPUs (AMD EPYC).", "HSE06 single point with band energies (4 atoms, 50 k-points, bands at 1 k-point): 5 s on 16 vCPUs (AMD EPYC).", "HSE06+SOC single point with band energies (4 atoms, 50 k-points, bands at 1 k-point): 24 s on 16 vCPUs (AMD EPYC).", "Together these used 9.9 vCPU-minutes."]}}